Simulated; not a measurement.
{"formula": "CaPtInSn", "space_group": "Cmc2_1", "property": "Bader charges", "method": {"name": "r²SCAN, with Bader's analysis of the density", "program": "our DFT code", "known_error": "In our tests on over 100 crystals, our DFT code's and VASP's mean charges of an element differed by 0.01 e in the median, and by about 0.3 e at most, in perchlorates, where our DFT code's match a calculation with all the electrons."}, "notes": ["A Bader charge is not an oxidation state: in a salt it's usually smaller, and in an alloy it also counts how the atoms share the space.", "Our own script averages the atoms' charges, and gives any maximum of the density on a bond between two like atoms of a non-metal or metalloid to those atoms.", "Electrons between the atoms, as in an electride, count as an atom's unless the density has a maximum there.", "The values leave out spin–orbit coupling."], "structure": {"cell": {"a": 4.446, "b": 10.789, "c": 7.543}, "sites": [["Ca", "4a", 0, 0.0705, 0], ["Pt", "4a", 0, 0.2109, 0.4976], ["In", "4a", 0, 0.3618, 0.2002], ["Sn", "4a", 0, 0.356, 0.7975]], "relaxed_in": "r²SCAN", "starting_structure": "a calculated one from the Open Quantum Materials Database"}, "values": {"mean_charges_e": {"Ca": 1.39, "Pt": -1.56, "In": 0.17, "Sn": 0.0}, "mean_basin_volumes_Å3": {"Ca": 14.2, "Pt": 27.4, "In": 23.3, "Sn": 25.6}}, "ground_state": {"method": "r²SCAN", "program": "our DFT code", "energy_above_hull_meV_per_atom": 0, "magnetic_order": "none"}, "run_times": {"this_property": ["Our DFT code, r²SCAN single point with Bader charges (8 atoms, 540 k-points): 52 s on 4 vCPUs (AMD EPYC)."]}}